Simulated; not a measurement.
{"fragment": "H", "formula": "H", "covered_by": "F*, 14 in the cell, or 13.9 a nm²", "face": "Rh(111)", "about": "Part of a network of reactions for the thermal atomic layer deposition of Rh on itself. The slab was cut from the crystal at rev-vdW-DF2's lattice (a = 3.811 Å), and is 6.6 Å thick, with its lowest 50% of atoms held. In rev-vdW-DF2's tests of this slab with Cl, CO and an adatom, a finer k-mesh than the energies' moved an energy of adsorption by up to 0.01 eV (0.6%), a wider cell (where the site was the same) by 0.04 eV (2.1%), and more held layers by 0.06 eV (3.0%), where the percentages are of those energies' mean size. The clean slab has no moment in rev-vdW-DF2, but r²SCAN+rVV10 has a magnetic state that is 3 meV an atom lower, which isn't used.", "method": "Plane-wave PAW DFT in our DFT code. rev-vdW-DF2 made the structures and vibrations, from starts that learned potentials proposed, and r²SCAN+rVV10, optB88-vdW and RPBE are single points on those structures. optB88-vdW is close kin to rev-vdW-DF2, so their agreement shows little. RPBE has no dispersion, so it binds large fragments too weakly, to the slab and to each other. A star marks what is adsorbed. Energies are electronic, with no zero-point energy unless they say so. PET-MAD ran with D3 dispersion. The slab is Rh64, with its lowest 32 atoms held, in a cell of 1.01 nm² by 22.5 Å, with a dipole correction. Its k-mesh is 2×2 shifted for structures and 3×3 shifted for energies, which are extrapolated from a Gaussian smearing of 0.2 eV. Each energy had a search for lower electronic states. rev-vdW-DF2's also tested for a magnet, and the other methods have spin only where it found one. In a bond or a structure the slab's atoms are marked (s) and the layer's (l), and z is from the slab's highest atom under the layer alone. Atoms count as bonded within 1.22 times the sum of their covalent radii plus 0.1 Å, and hollows of different stacking aren't told apart. Wavenumbers are with the slab held still, so by the reduced mass the stretch of a bond to one of its atoms is too low, by up to about half where that atom is much the lighter. The layer is held still too, so the stretch of a heavy atom's bond to one of its light atoms can be several times too low. The layer's copies are spectators, and whatever the equation names is added to them. Every structure has that same count, which stay whole on the slab but are arranged anew, and its energy is taken against the layer alone, as its own search arranged it, which needn't be the lowest way. What is added can squeeze the spectators into the rest of a small cell, which can cost more than on a wide face at this coverage. Only a metal atom that is added, bare or in a complex, may bond to spectators, and not if one of its ligands is their like. Any other bond to one counts as another species, and so as another step. Whether such a layer would form, or last at a process's temperature, isn't tested here.", "the_layer_alone_in_rev-vdW-DF2": {"copies_by_their_bonds": {"F to 1 Rh": 5, "F to 2 Rh": 5, "F to 3 Rh": 4}}, "known_errors": ["Against 9 binding energies of H, O and small molecules on Ru, Rh and Ir, derived from measurements, the mean absolute error was 0.33 eV (29% of the mean size) in rev-vdW-DF2, 0.49 (43%) in r²SCAN+rVV10, 0.33 (29%) in optB88-vdW and 0.29 (25%) in RPBE. In rev-vdW-DF2, all of them were too strong. RPBE's error is mostly that of NH₃ and two alkanes, which it binds too weakly or not at all. In rev-vdW-DF2, 7 differences between them of over 0.2 eV (0.61 on average) were 25% off, and 100% had the right sign. So rev-vdW-DF2 missed our pass mark (0.2 eV and 25%, with differences under 50% off and 85% right in sign). Trends between faces are barely tested. No measured case had a halogen, a precursor or a large ligand, or was on Mo or a compound.", "That check is of clean faces. Among spectators only two values were checked, water's binding among O on Ru and CO's barrier to burning among O on Rh (with 0.44 of a layer, against the measured 0.5), and the mean absolute error was 0.18 eV (20% of the mean size) in rev-vdW-DF2, 0.33 (37%) in r²SCAN+rVV10, 0.18 (21%) in optB88-vdW and 0.27 (30%) in RPBE. These are too few for a pass.", "A lower arrangement may exist. A fragment that is no step's reactant has seldom had such a start.", "Of 161 random states and tops on covered faces, a search twice as long from another seed found one lower by over 0.1 eV for 29 (18%), by 1.12 eV at most, and only a higher one for 25. It found one for 1 of the 2 that had none.", "In 14 random cases with no spin in the narrower cells, VASP's r²SCAN+rVV10 gave the saddles' heights over their two ends within 0.008 eV of this program's on average (1.0% of their mean size), and 0.04 eV at worst."], "search": "The learned potential PET-MAD relaxed 56 starts, and then 32 changes to the lowest. Some were set aside, as it bonded to a spectator (11 starts). Another learned potential relaxed the lowest again. DFT relaxed 6 of the proposed structures.", "reaction": "0.5 H2(g) → H*", "its_energy_eV": {"covered": {"rev-vdW-DF2": 0.37, "r²SCAN+rVV10": 0.26, "optB88-vdW": 0.47, "RPBE": 0.51, "range": "0.25 eV, 62% of their mean size (0.21 eV without RPBE)", "signs": "agree"}, "clean": {"rev-vdW-DF2": -0.52, "r²SCAN+rVV10": -0.64, "optB88-vdW": -0.46, "RPBE": -0.37}}, "rise_from_the_clean_face_eV": {"rev-vdW-DF2": 0.89, "r²SCAN+rVV10": 0.9, "optB88-vdW": 0.93, "RPBE": 0.88, "range": "0.05 eV, 6% of their mean size (0.04 eV without RPBE)", "signs": "agree"}, "in_rev-vdW-DF2": {"bonded": "H to 4 Rh", "bonded_on_the_clean_face": "H to 3 Rh", "bonds_to_the_slab_Å": {"H1–Rh(s)": [1.85, 1.9, 1.9, 1.96]}, "bader_charge_e": -0.09, "work_function_eV": {"the_layer_alone": 8.38, "with_it": 8.37}, "wavenumbers_cm-1": "535 602 806", "to_the_nearest_spectators_Å": ["H1–F(l) 2.55", "H1–F(l) 3.76", "H1–F(l) 3.76"], "structure_Å": "H1 0.00 0.00 -1.05; Rh(s) 1.25 -0.72 -2.22; Rh(s) -0.07 -1.58 0.01; Rh(s) -1.49 0.86 -0.10; Rh(s) 1.33 0.85 0.01; F(l) 0.12 -0.07 1.50; F(l) -1.41 2.44 1.44; F(l) -2.82 0.00 1.44"}, "doubts": ["Some of these results are doubtful; see the notes after them."], "notes_on_the_results": {"doubts": ["H* has an atom of H sunk below the slab's outer ones, and lies 0.04 eV in rev-vdW-DF2 under its lowest pose without that. Sites under a face weren't sought, so another face's or fragment's may have been missed."]}, "run_times": ["a search for a fragment's layers with the learned potential PET-MAD (88 atoms): 1,709 s on 16 vCPUs (AMD EPYC).", "anneals by molecular dynamics, and relaxations with a learned potential, and not DFT (78 atoms): 141 s on one shared H100.", "relaxations with a learned potential, and not DFT, 2 runs (78 to 79 atoms): 2 s each on one shared H100.", "rev-vdW-DF2 relaxation of a slab in our DFT code, 10 runs (78 to 79 atoms): 59 to 184 s each on 16 vCPUs (AMD EPYC, Intel Xeon).", "rev-vdW-DF2 single point on a slab in our DFT code, with a search for lower electronic states, 4 runs (78 to 79 atoms): 27 to 743 s each on 16 vCPUs (AMD EPYC, Intel Xeon).", "a search for a fragment's poses with the learned potential PET-MAD (65 atoms): 43 s on 16 vCPUs (AMD EPYC).", "a search for a fragment's poses among spectators with the learned potential PET-MAD (79 atoms): 188 s on 16 vCPUs (Intel Xeon).", "r²SCAN+rVV10 single point on a slab in our DFT code, with a search for lower electronic states, 2 runs (78 to 79 atoms): 136 to 515 s each on 16 vCPUs (AMD EPYC, Intel Xeon).", "optB88-vdW single point on a slab in our DFT code, with a search for lower electronic states, 2 runs (78 to 79 atoms): 52 to 85 s each on 16 vCPUs (AMD EPYC).", "RPBE single point on a slab in our DFT code, with a search for lower electronic states, 2 runs (78 to 79 atoms): 30 to 59 s each on 16 vCPUs (AMD EPYC, Intel Xeon).", "rev-vdW-DF2 force constants of an adsorbate by finite differences in our DFT code (79 atoms): 93 s on 16 vCPUs (AMD EPYC)."]}